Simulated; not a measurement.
{"formula": "AgInHfTe3", "space_group": "Cmcm", "property": "effective masses", "method": {"name": "r²SCAN+rVV10 without spin–orbit coupling or phonons, as the bare bands' conductivity masses, averaged over each edge's carriers at 300 K", "program": "The DFT code and BoltzTraP2 26.3.1"}, "notes": ["A carrier's mass is the harmonic mean over directions.", "The distance to the next band is the least at one k-point, among the states within 0.1 eV of the edge.", "Spin–orbit coupling on its heavy atoms can change the masses markedly.", "Coordinates of k are in the reciprocal axes of the conventional cell.", "The remaining notes are on the crystal's structure and ground state.", "The ground state's two gaps alone don't show whether spin–orbit coupling has inverted the bands.", "r²SCAN+rVV10 puts Cu's and Ag's filled d levels too high, so such a compound's gap is typically 0.6 to 1.1 eV too narrow, and can close."], "caution": "Some of these results are doubtful; see the notes after them.", "values": {"electron_mass_mₑ": 0.37, "electron_masses_by_direction_mₑ": {"along c": 0.28, "along a": 0.31, "along b": 0.71}, "electron_density_of_states_mass_mₑ": 0.85, "effective_density_of_conduction_states_at_300_K_per_cm3": 2e+19, "conduction_bottom_at": "near k = (0.38, 0.98, 0)", "distance_to_the_next_conduction_band_eV": 0.04, "hole_mass_mₑ": 0.34, "hole_masses_by_direction_mₑ": {"along b": 0.23, "along c": 0.39, "along a": 0.54}, "hole_density_of_states_mass_mₑ": 0.37, "effective_density_of_valence_states_at_300_K_per_cm3": 5.6e+18, "valence_top_at": "Γ", "distance_to_the_next_valence_band_eV": 0.04}, "structure": {"cell": {"a": 4.139, "b": 14.832, "c": 11.01}, "sites": [["Ag", "4c", 0, 0.4539, 0.25], ["In", "4c", 0, 0.7539, 0.25], ["Hf", "4a", 0, 0, 0], ["Te", "4c", 0, 0.0776, 0.25], ["Te", "8f", 0, 0.3628, 0.036]], "relaxed_in": "r²SCAN+rVV10", "starting_structure": "a calculated one from the Open Quantum Materials Database"}, "ground_state": {"method": "r²SCAN+rVV10", "program": "dft", "energy_above_hull_meV_per_atom": 111, "magnetic_order": "none"}, "notes_on_the_results": {"notes": ["Spin–orbit coupling may invert these bands, which would make these masses false.", "The gap of these bands, 0.16 eV, is well under HSE06's with spin–orbit coupling, 0.28, so a light band's mass is probably too light."], "on_the_method": {"known_error": "These bands' gap is far from HSE06's, which our tests don't cover, and a light band's mass can then be off by a factor of two or more."}}, "run_times": {"this_property": ["r²SCAN+rVV10 single point with band energies, 6 runs (12 atoms, 80 k-points): from 14 s (bands at 257 k-points) to 95 s (bands at 188 k-points) on 16 vCPUs, summing to 4.0 min.", "r²SCAN+rVV10 single point with band energies (12 atoms, 80 k-points, bands at 1 k-point): 23 s on 4 vCPUs (Intel Xeon).", "BoltzTraP2, band interpolation and Boltzmann transport (12 atoms, 6 bands, 713 irreducible k-points): 16 s on 4 vCPUs (AMD EPYC).", "Together these used 67 vCPU-minutes."]}}